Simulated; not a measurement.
{"formula": "C6H14CuN2O6", "space_group": "P2_1", "property": "electric field gradients and quadrupole couplings", "method": {"name": "r²SCAN+rVV10", "program": "dft", "known_error": "In our tests on 74 crystals, none a known magnet or with a U, 83 quadrupole couplings lay typically 10% from the measured ones, but small ones can be far off, and in four salts with nearly degenerate d orbitals Fe's Mössbauer splittings were mostly 1.6 to 3 times too large."}, "notes": ["The gradients are for atoms at rest. Vzz is the tensor's principal value of largest size. A coupling is the size of eQVzz/h, for the isotope's tabulated quadrupole moment Q (Stone, IAEA, INDC(NDS)-0833, 2021). A site's number counts its element's sites in the structure's order.", "The gradients are those of the magnetic state, whose order, uneven filling of the orbitals or slight distortion can give a site a gradient or an asymmetry that the structure's symmetry forbids. Where it makes a site's atoms differ, the largest is given. An NQR line leaves out the hyperfine field of that order, which would split it.", "Our tests had no ²H, and no ¹⁴N in a molecule. Where water or a CH₃, NH₃ or NH₄ group turns, a measured coupling is an average, and can be far smaller.", "The remaining notes are on the crystal's structure and ground state.", "r²SCAN binds monovalent Cu in oxides too weakly against divalent Cu and the metal, by about 0.1 eV for each Cu atom in our test against measurement. So it makes Cu₂O unstable against CuO and Cu, though the real one is stable.", "Without a U, the gap in r²SCAN+rVV10 of a compound with moments on an open d shell can be several times too narrow.", "r²SCAN+rVV10 can choose the wrong magnetic order, or give one to a crystal that really has none."], "caution": "Some of these results are doubtful; see the notes after them.", "values": {"sites": {"N1": {"Vzz_1e21_V_per_m2": -5.45, "asymmetry": 0.67, "isotope": "14N", "quadrupole_coupling_size_MHz": 2.69, "highest_NQR_line_MHz": 2.47}, "N2": {"Vzz_1e21_V_per_m2": 5.28, "asymmetry": 0.23, "isotope": "14N", "quadrupole_coupling_size_MHz": 2.61, "highest_NQR_line_MHz": 2.11}, "H1": {"Vzz_1e21_V_per_m2": 2.84, "asymmetry": 0.01, "isotope": "2H", "quadrupole_coupling_size_MHz": 0.196, "highest_NQR_line_MHz": 0.148}, "H2": {"Vzz_1e21_V_per_m2": 3.19, "asymmetry": 0.1, "isotope": "2H", "quadrupole_coupling_size_MHz": 0.22, "highest_NQR_line_MHz": 0.171}, "H3": {"Vzz_1e21_V_per_m2": 2.79, "asymmetry": 0.03, "isotope": "2H", "quadrupole_coupling_size_MHz": 0.193, "highest_NQR_line_MHz": 0.146}, "H4": {"Vzz_1e21_V_per_m2": 2.69, "asymmetry": 0.04, "isotope": "2H", "quadrupole_coupling_size_MHz": 0.186, "highest_NQR_line_MHz": 0.141}, "H5": {"Vzz_1e21_V_per_m2": 3.1, "asymmetry": 0.1, "isotope": "2H", "quadrupole_coupling_size_MHz": 0.214, "highest_NQR_line_MHz": 0.166}, "H6": {"Vzz_1e21_V_per_m2": 2.89, "asymmetry": 0.13, "isotope": "2H", "quadrupole_coupling_size_MHz": 0.199, "highest_NQR_line_MHz": 0.156}, "H7": {"Vzz_1e21_V_per_m2": 3.7, "asymmetry": 0.09, "isotope": "2H", "quadrupole_coupling_size_MHz": 0.256, "highest_NQR_line_MHz": 0.198}, "H8": {"Vzz_1e21_V_per_m2": 2.7, "asymmetry": 0.07, "isotope": "2H", "quadrupole_coupling_size_MHz": 0.186, "highest_NQR_line_MHz": 0.143}, "H9": {"Vzz_1e21_V_per_m2": 3.5, "asymmetry": 0.13, "isotope": "2H", "quadrupole_coupling_size_MHz": 0.242, "highest_NQR_line_MHz": 0.189}, "H10": {"Vzz_1e21_V_per_m2": 3.72, "asymmetry": 0.12, "isotope": "2H", "quadrupole_coupling_size_MHz": 0.257, "highest_NQR_line_MHz": 0.2}, "H11": {"Vzz_1e21_V_per_m2": 3.7, "asymmetry": 0.17, "isotope": "2H", "quadrupole_coupling_size_MHz": 0.255, "highest_NQR_line_MHz": 0.202}, "H12": {"Vzz_1e21_V_per_m2": 2.66, "asymmetry": 0.05, "isotope": "2H", "quadrupole_coupling_size_MHz": 0.184, "highest_NQR_line_MHz": 0.14}, "H13": {"Vzz_1e21_V_per_m2": 2.54, "asymmetry": 0.04, "isotope": "2H", "quadrupole_coupling_size_MHz": 0.176, "highest_NQR_line_MHz": 0.134}, "H14": {"Vzz_1e21_V_per_m2": 2.71, "asymmetry": 0.07, "isotope": "2H", "quadrupole_coupling_size_MHz": 0.187, "highest_NQR_line_MHz": 0.144}, "Cu": {"Vzz_1e21_V_per_m2": -8.86, "asymmetry": 0.15, "Vzz_axis": "at 83° to its shortest bond (to N)", "isotope": "63Cu", "quadrupole_coupling_size_MHz": 47.1, "highest_NQR_line_MHz": 23.7}, "C1": {"Vzz_1e21_V_per_m2": 0.64, "asymmetry": 0.51}, "C2": {"Vzz_1e21_V_per_m2": 3.96, "asymmetry": 0.49}, "C3": {"Vzz_1e21_V_per_m2": 3.49, "asymmetry": 0.48}, "C4": {"Vzz_1e21_V_per_m2": 2.61, "asymmetry": 0.23}, "C5": {"Vzz_1e21_V_per_m2": 1.93, "asymmetry": 0.48}, "C6": {"Vzz_1e21_V_per_m2": 3.36, "asymmetry": 0.42}, "O1": {"Vzz_1e21_V_per_m2": -10.1, "asymmetry": 0.81, "isotope": "17O", "quadrupole_coupling_size_MHz": 6.27, "highest_NQR_line_MHz": 1.71}, "O2": {"Vzz_1e21_V_per_m2": -14.0, "asymmetry": 0.81, "isotope": "17O", "quadrupole_coupling_size_MHz": 8.64, "highest_NQR_line_MHz": 2.36}, "O3": {"Vzz_1e21_V_per_m2": 10.3, "asymmetry": 0.92, "isotope": "17O", "quadrupole_coupling_size_MHz": 6.38, "highest_NQR_line_MHz": 1.71}, "O4": {"Vzz_1e21_V_per_m2": -12.0, "asymmetry": 0.94, "isotope": "17O", "quadrupole_coupling_size_MHz": 7.4, "highest_NQR_line_MHz": 1.98}, "O5": {"Vzz_1e21_V_per_m2": -12.8, "asymmetry": 0.72, "isotope": "17O", "quadrupole_coupling_size_MHz": 7.94, "highest_NQR_line_MHz": 2.2}, "O6": {"Vzz_1e21_V_per_m2": -16.5, "asymmetry": 0.89, "isotope": "17O", "quadrupole_coupling_size_MHz": 10.2, "highest_NQR_line_MHz": 2.75}}}, "structure": {"cell": {"a": 5.107, "b": 8.455, "c": 11.144, "beta": 101.3}, "sites": [["N", "2a", 0.1084, 0, 0.2608], ["N", "2a", 0.2813, 0.2877, 0.3178], ["H", "2a", -0.0194, 0.6917, 0.1729], ["H", "2a", 0.0484, 0.4617, 0.8041], ["H", "2a", 0.0771, 0.9905, 0.7971], ["H", "2a", 0.1001, 0.1362, 0.6856], ["H", "2a", 0.1794, 0.9038, 0.313], ["H", "2a", 0.2758, 0.7489, 0.9065], ["H", "2a", 0.0966, 0.7989, 0.9995], ["H", "2a", 0.2455, 0.0712, 0.1015], ["H", "2a", 0.2516, 0.5211, 0.0012], ["H", "2a", 0.4007, 0.3629, 0.9843], ["H", "2a", 0.3657, 0.7096, 0.4425], ["H", "2a", 0.4171, 0.5624, 0.224], ["H", "2a", 0.4252, 0.9347, 0.5777], ["H", "2a", 0.4865, 0.9736, 0.2117], ["Cu", "2a", 0.0065, 0.1707, 0.3678], ["C", "2a", 0.0094, 0.6007, 0.2435], ["C", "2a", 0.1987, 0.4478, 0.4817], ["C", "2a", 0.3047, 0.5801, 0.2969], ["C", "2a", 0.3217, 0.0581, 0.1999], ["C", "2a", 0.3609, 0.433, 0.3816], ["C", "2a", 0.4291, 0.2165, 0.2507], ["O", "2a", 0.0164, 0.3498, 0.4876], ["O", "2a", 0.2241, 0.4095, 0.9786], ["O", "2a", 0.2497, 0.5672, 0.5512], ["O", "2a", 0.261, 0.7431, 0.994], ["O", "2a", 0.3528, 0.7683, 0.7712], ["O", "2a", 0.4151, 0.7178, 0.3625]], "relaxed_in": "r²SCAN+rVV10", "starting_structure": "a measured one from the Crystallography Open Database"}, "ground_state": {"method": "r²SCAN+rVV10", "program": "dft", "energy_above_hull_meV_per_atom": 139, "magnetic_order": "antiferromagnetic"}, "notes_on_the_results": {"notes": ["By Löwdin's projections, Cu's d orbitals hold 9.32 electrons, and dxy + dx²−y² − (dxz + dyz)/2 − dz² is −0.56, with z along the axis of Vzz. These counts move charge from anions to cations, so they compare only between sites with like neighbours, and to about 0.03 electron. A positive imbalance makes Vzz more positive, but uneven p orbitals, which aren't counted, often outweigh it.", "Where the asymmetry is near 1, Vzz's sign and axis say little.", "The remaining notes are on the crystal's structure and ground state.", "Its volume ends 8% smaller than in the measured structure from which it began. The calculation leaves out thermal and zero-point expansion."]}, "run_times": {"this_property": ["r²SCAN+rVV10 single point with electric field gradients (58 atoms, 96 k-points, spin-polarised): 2.4 min on 16 vCPUs (AMD EPYC).", "r²SCAN+rVV10 single point (58 atoms, 96 k-points, spin-polarised): 3.0 min on 16 vCPUs (AMD EPYC).", "Together these used 87 vCPU-minutes."]}}